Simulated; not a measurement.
{"material": "amorphous SiO₂/largely crystalline HfO₂ with an oxide layer of 50% Hg and 50% Mo", "family": "dipole layers between amorphous silica and largely crystalline hafnia", "design": {"dopant": "Mo", "codopant": "Hg", "share": 50}, "added_cations_1e14_per_cm2": {"Hg": 3.63, "Mo": 3.63}, "method": "Learned potentials made this structure. NEP89 quenched the two films, and PET-MAD relaxed them, and then, with every mass set to 25 u, melted the middle of the stack at 5000 K, held it at 3200 K for 4.5 ps, cooled it to 1400 K in 9 ps and then to 100 K, and relaxed it. r²SCAN at 500 eV (PAW, Γ point, dipole correction) then relaxed it for up to 12 steps, towards 0.12 eV/Å. Atoms tagged 0 stayed where the potentials put them, and those tagged 2 moved as one body. The undoped stacks' and crystalline oxides' values were calculated beforehand in the DFT code, with the same PAW files. A threshold shift is the vacuum step of a blank, which is the same stack with a layer of HfO₂, less this stack's.", "check_against_measurements": "This method missed its check: for six elements, differences between mean shifts were 0.32 V off, where 0.25 was allowed and predicting no change gives 0.44. That supports a large change's direction, and not its size. The other quantities are unchecked. No measured shift was compared for Hg. No measured shift was compared for Mo.", "limits": "There is no silicon channel, gate metal or fixed charge, and the layer was put at the interface by hand. The potentials have no explicit long-range electrostatics. PET-MAD's energies favour large dipoles more than r²SCAN's do, so it probably exaggerates differences between layers. The slab's free faces can set its gap. The melt's height is fixed by an assumed volume for each oxide, which the added thickness mostly repeats.", "note": "This is one small glass. Its step scatters from glass to glass by 0.6 to 1.2 V, depending on the layer, so only the mean of many is a prediction. A state's shares are as the DFT code divides it among the atoms, and another division would give other shares.", "zero_of_the_shifts": "The blank only adds HfO₂ to HfO₂, which should shift nothing, yet its vacuum step lies 0.26 ± 0.05 V from that of the stack with no layer, for an unknown cause. So the zero of these shifts is unsure by about that much, and those from the blank were mostly more negative than the measured ones.", "threshold_shift_of_all_cells_V": {"mean": -0.669, "standard_error": 0.073, "cells": 98, "mean_from_the_stack_with_no_layer": -0.416}, "r2SCAN": {"vacuum_step_hafnia_less_silica_eV": -0.778, "slab_gap_eV": 2.153, "highest_filled_state_shares": {"O": 0.87, "Si": 0.0, "Hf": 0.04, "Mo": 0.0, "Hg": 0.09}, "lowest_empty_state_shares": {"O": 0.44, "Si": 0.0, "Hf": 0.04, "Mo": 0.16, "Hg": 0.36}, "threshold_shift_V": -0.867, "largest_force_left_eV_per_angstrom": 0.189, "dopants": {"Hg": {"effective_coordination_number": 2.83, "oxygen_bond_angstrom": 2.138, "share_of_its_oxygens_on_Si": 0.17, "share_of_its_oxygens_on_Hf": 0.67}, "Mo": {"effective_coordination_number": 3.83, "oxygen_bond_angstrom": 1.779, "share_of_its_oxygens_on_Si": 0.24, "share_of_its_oxygens_on_Hf": 0.47}}, "Si_O_Si_bridges": 45, "oxygens_on_one_Si": 6, "O_O_bonds": 0}, "structure_from_the_learned_potentials": {"cell_angstrom": [10.5, 10.5, 30.0], "elements": "O O O O O O Si Si Si O O O Si O Si Si Si Si O O O O O Si O O O Si O O Si O O O Si O O O Si O O Si O O O O O Si Si O Si O O O O O Si O O Si O Si O Si Si Si O O Si O O O O Hf Hf O Hf Hf O O Hf O O O Hf O O O O O O O Hf O Hf O O O O O Hf Hf O O O Hf Hf Hf O Hf O Hf O O O Hf O Hf O O O O O Hf O O O O O Hf O O Hf O Hf O O O Hf O O Hf Hf O O Mo O O Mo O Hg O O Mo O O O O O Mo Hg O O O Hg O Hg O", "tags": "110011000000110100011000011101011011011011000001000010111000010101010111122221121222212121222121212221222112111121121212212111122212111111112212111111111111111111111111", "positions_angstrom": [[0.051, 5.155, 12.453], [3.368, 5.577, 10.669], [2.245, 6.961, 5.955], [9.739, 0.756, 5.168], [0.906, 1.192, 11.101], [6.694, 10.281, 10.346], [4.377, 3.445, 6.736], [8.325, 4.834, 6.517], [2.793, 5.748, 6.884], [3.972, 4.904, 6.104], [1.731, 2.239, 8.807], [9.006, 8.667, 5.496], [3.919, 9.5, 11.066], [3.928, 3.878, 19.162], [6.05, 4.673, 8.745], [6.397, 0.289, 11.87], [5.438, 9.182, 6.573], [8.047, 7.608, 6.293], [8.058, 1.578, 6.939], [2.761, 3.054, 11.02], [4.106, 8.033, 10.404], [2.16, 9.079, 7.706], [0.265, 2.458, 6.745], [9.608, 6.411, 8.528], [4.755, 3.789, 8.297], [6.814, 3.733, 9.796], [1.353, 7.406, 16.931], [0.972, 10.1, 11.23], [3.973, 8.956, 5.897], [0.748, 2.96, 13.842], [6.451, 1.424, 6.817], [6.556, 1.912, 11.823], [2.7, 4.618, 13.01], [10.213, 9.863, 7.376], [9.621, 4.675, 11.192], [0.066, 3.541, 10.464], [1.187, 9.284, 5.298], [5.618, 6.091, 9.384], [3.571, 4.314, 11.658], [9.506, 5.06, 7.63], [9.423, 5.889, 10.085], [1.124, 4.474, 13.495], [5.422, 9.258, 8.216], [1.712, 4.614, 7.355], [3.032, 2.526, 6.623], [6.487, 8.022, 6.166], [5.645, 2.652, 6.105], [4.087, 6.597, 9.642], [9.346, 2.083, 6.079], [3.34, 6.514, 8.196], [2.411, 8.58, 6.17], [6.914, 4.845, 7.364], [4.114, 0.14, 9.921], [8.411, 7.38, 7.902], [0.542, 9.436, 9.842], [4.996, 9.963, 12.212], [1.361, 2.551, 10.355], [0.404, 7.352, 8.299], [8.251, 6.157, 5.58], [1.647, 2.975, 7.377], [6.047, 0.08, 6.013], [0.607, 9.369, 13.979], [5.942, 1.275, 8.35], [6.679, 3.477, 11.389], [10.173, 9.781, 5.755], [5.565, 10.5, 9.204], [8.738, 3.546, 5.595], [2.454, 9.63, 11.7], [0.667, 8.96, 8.319], [5.199, 4.087, 11.869], [1.629, 8.095, 14.128], [4.743, 2.902, 16.443], [5.568, 6.898, 21.018], [2.04, 4.413, 23.299], [9.037, 4.407, 23.305], [0.288, 0.271, 23.008], [0.294, 6.996, 24.401], [7.302, 8.039, 20.695], [5.494, 1.602, 20.766], [7.291, 5.522, 23.02], [8.983, 0.251, 19.546], [7.291, 0.273, 23.014], [5.543, 5.853, 24.832], [0.273, 2.993, 22.816], [3.79, 1.743, 24.4], [4.33, 9.045, 18.851], [2.038, 0.603, 24.817], [9.051, 6.93, 20.938], [5.537, 3.041, 24.785], [8.971, 1.614, 21.055], [2.048, 8.296, 24.764], [3.807, 8.245, 22.812], [0.285, 1.745, 24.4], [0.033, 9.369, 19.069], [3.798, 6.998, 24.4], [8.172, 0.771, 15.244], [9.044, 8.294, 24.778], [10.479, 1.466, 19.021], [2.044, 5.856, 24.823], [2.032, 3.043, 24.766], [5.544, 9.658, 23.296], [0.198, 8.178, 20.659], [9.04, 0.598, 24.825], [3.793, 0.273, 23.006], [5.548, 8.295, 24.775], [6.379, 1.455, 15.866], [7.256, 2.775, 20.671], [5.543, 4.407, 23.308], [2.095, 8.928, 21.067], [3.728, 2.62, 20.763], [8.996, 4.155, 21.153], [5.58, 5.448, 19.575], [5.535, 0.598, 24.823], [2.363, 4.402, 17.342], [2.102, 4.24, 21.091], [7.288, 1.744, 24.407], [7.267, 4.172, 19.213], [9.039, 9.657, 23.298], [3.727, 1.41, 18.849], [9.046, 5.851, 24.829], [3.798, 2.994, 22.819], [5.531, 9.457, 21.109], [3.795, 5.52, 23.015], [5.675, 0.183, 19.231], [8.001, 7.635, 13.241], [5.546, 4.145, 21.179], [8.856, 5.471, 17.41], [9.031, 3.041, 24.783], [7.286, 2.991, 22.822], [2.042, 9.662, 23.292], [7.328, 9.401, 19.183], [0.29, 5.519, 23.014], [3.954, 8.13, 20.647], [1.995, 1.659, 20.885], [0.236, 2.68, 20.646], [7.357, 1.434, 19.06], [8.173, 4.101, 11.816], [7.328, 5.728, 15.125], [1.999, 5.161, 19.273], [9.026, 9.441, 21.177], [0.288, 8.244, 22.815], [7.296, 6.998, 24.407], [9.065, 5.434, 19.534], [7.297, 8.242, 22.817], [1.34, 0.179, 14.522], [2.018, 6.885, 15.475], [5.746, 5.651, 17.411], [5.211, 1.15, 14.338], [3.331, 2.851, 17.453], [6.798, 8.698, 15.419], [9.701, 1.933, 14.624], [1.127, 5.386, 14.87], [3.736, 6.911, 15.676], [7.996, 9.011, 14.193], [9.759, 9.028, 14.838], [3.581, 6.458, 19.523], [0.056, 9.556, 12.453], [2.236, 1.736, 16.735], [0.203, 4.105, 19.205], [7.307, 5.005, 16.642], [5.34, 8.154, 17.097], [7.272, 6.634, 19.254], [5.709, 0.217, 17.19], [7.337, 3.239, 16.294], [3.286, 0.686, 14.399], [0.603, 6.567, 19.543], [1.865, 0.102, 18.863], [7.523, 10.246, 12.884]]}, "structure_after_r2SCAN": {"cell_angstrom": [10.5, 10.5, 30.0], "elements": "O O O O O O Si Si Si O O O Si O Si Si Si Si O O O O O Si O O O Si O O Si O O O Si O O O Si O O Si O O O O O Si Si O Si O O O O O Si O O Si O Si O Si Si Si O O Si O O O O Hf Hf O Hf Hf O O Hf O O O Hf O O O O O O O Hf O Hf O O O O O Hf Hf O O O Hf Hf Hf O Hf O Hf O O O Hf O Hf O O O O O Hf O O O O O Hf O O Hf O Hf O O O Hf O O Hf Hf O O Mo O O Mo O Hg O O Mo O O O O O Mo Hg O O O Hg O Hg O", "tags": "110011000000110100011000011101011011011011000001000010111000010101010111122221121222212121222121212221222112111121121212212111122212111111112212111111111111111111111111", "positions_angstrom": [[0.098, 5.235, 12.398], [3.382, 5.585, 10.636], [2.245, 6.961, 5.955], [9.739, 0.756, 5.168], [0.976, 1.172, 11.106], [6.705, 10.267, 10.343], [4.377, 3.445, 6.736], [8.325, 4.834, 6.517], [2.793, 5.748, 6.884], [3.972, 4.904, 6.104], [1.731, 2.239, 8.807], [9.006, 8.667, 5.496], [3.957, 9.502, 11.092], [3.841, 4.587, 19.019], [6.05, 4.673, 8.745], [6.421, 0.333, 11.853], [5.438, 9.182, 6.573], [8.047, 7.608, 6.293], [8.058, 1.578, 6.939], [2.781, 3.075, 11.026], [4.168, 8.04, 10.414], [2.16, 9.079, 7.706], [0.265, 2.458, 6.745], [9.608, 6.411, 8.528], [4.755, 3.789, 8.297], [6.86, 3.763, 9.776], [1.505, 7.459, 17.194], [1.006, 10.078, 11.268], [3.973, 8.956, 5.897], [0.832, 3.048, 13.721], [6.451, 1.424, 6.817], [6.578, 1.946, 11.733], [2.762, 4.697, 12.992], [10.213, 9.863, 7.376], [9.657, 4.688, 11.184], [0.085, 3.527, 10.477], [1.187, 9.284, 5.298], [5.63, 6.099, 9.366], [3.602, 4.342, 11.642], [9.506, 5.06, 7.63], [9.429, 5.888, 10.072], [1.18, 4.592, 13.456], [5.422, 9.258, 8.216], [1.712, 4.614, 7.355], [3.032, 2.526, 6.623], [6.487, 8.022, 6.166], [5.645, 2.652, 6.105], [4.107, 6.615, 9.633], [9.346, 2.083, 6.079], [3.34, 6.514, 8.196], [2.411, 8.58, 6.17], [6.914, 4.845, 7.364], [4.133, 0.14, 9.938], [8.411, 7.38, 7.902], [0.551, 9.421, 9.864], [5.024, 10.021, 12.234], [1.388, 2.544, 10.367], [0.404, 7.352, 8.299], [8.251, 6.157, 5.58], [1.647, 2.975, 7.377], [6.047, 0.08, 6.013], [0.674, 9.544, 14.122], [5.942, 1.275, 8.35], [6.712, 3.512, 11.365], [10.173, 9.781, 5.755], [5.574, 10.498, 9.206], [8.738, 3.546, 5.595], [2.487, 9.576, 11.703], [0.667, 8.96, 8.319], [5.233, 4.126, 11.834], [1.464, 8.164, 14.44], [4.813, 3.563, 16.317], [5.534, 7.654, 20.954], [2.002, 5.18, 23.204], [9.0, 5.173, 23.21], [0.251, 1.038, 22.913], [0.256, 7.763, 24.306], [7.263, 8.79, 20.612], [5.41, 2.364, 20.604], [7.254, 6.289, 22.926], [8.964, 1.032, 19.463], [7.254, 1.04, 22.92], [5.505, 6.619, 24.737], [0.235, 3.76, 22.722], [3.752, 2.51, 24.306], [4.344, 9.716, 18.743], [2.001, 1.37, 24.723], [8.995, 7.714, 20.836], [5.499, 3.808, 24.69], [8.944, 2.394, 20.961], [2.011, 9.063, 24.669], [3.77, 9.012, 22.717], [0.247, 2.511, 24.305], [0.028, 10.127, 18.968], [3.761, 7.765, 24.305], [8.109, 1.182, 15.169], [9.006, 9.06, 24.683], [10.44, 2.256, 18.925], [2.007, 6.623, 24.729], [1.994, 3.81, 24.672], [5.506, 10.425, 23.201], [0.169, 8.956, 20.597], [9.002, 1.365, 24.73], [3.755, 1.04, 22.911], [5.511, 9.061, 24.68], [6.377, 2.048, 15.771], [7.204, 3.514, 20.571], [5.505, 5.174, 23.213], [2.071, 9.704, 20.984], [3.636, 3.383, 20.668], [8.97, 4.932, 21.037], [5.522, 6.189, 19.519], [5.497, 1.365, 24.728], [2.456, 5.168, 17.102], [2.054, 4.991, 20.946], [7.25, 2.511, 24.312], [7.234, 4.893, 19.102], [9.002, 10.424, 23.203], [3.599, 2.134, 18.67], [9.009, 6.618, 24.734], [3.76, 3.761, 22.724], [5.477, 10.218, 21.009], [3.758, 6.287, 22.921], [5.667, 0.89, 19.143], [8.221, 7.904, 13.578], [5.503, 4.884, 21.081], [8.773, 6.198, 17.303], [8.993, 3.808, 24.688], [7.248, 3.758, 22.727], [2.004, 10.429, 23.197], [7.318, 10.146, 19.1], [0.252, 6.286, 22.92], [3.913, 8.865, 20.576], [1.938, 2.396, 20.789], [0.212, 3.478, 20.531], [7.321, 2.168, 18.982], [8.205, 4.123, 11.813], [7.127, 6.091, 15.078], [1.955, 5.952, 19.072], [9.001, 10.217, 21.082], [0.25, 9.01, 22.72], [7.258, 7.765, 24.312], [9.042, 6.208, 19.446], [7.26, 9.009, 22.722], [1.498, 0.338, 14.55], [2.056, 6.88, 15.669], [5.69, 6.27, 17.383], [5.225, 1.658, 14.232], [3.367, 3.538, 17.276], [6.819, 9.102, 15.562], [9.714, 2.188, 14.52], [1.132, 5.488, 14.814], [3.74, 7.149, 15.558], [8.065, 9.364, 14.371], [9.805, 9.551, 15.026], [3.557, 7.175, 19.476], [0.139, 9.62, 12.564], [2.271, 2.53, 16.437], [0.185, 4.883, 19.037], [7.251, 5.519, 16.653], [5.3, 8.651, 17.134], [7.215, 7.368, 19.183], [5.676, 0.905, 17.117], [7.43, 3.737, 16.369], [3.356, 1.05, 14.361], [0.587, 7.29, 19.627], [1.814, 0.835, 18.759], [7.547, 10.37, 12.892]]}, "run_times": ["melt and quench of 2 cells with the learned potential PET-MAD, 64 runs (168 atoms): 3,523 to 6,731 s each on 4 vCPUs (AMD EPYC, Intel Xeon).", "r²SCAN relaxation, 121 runs (168 atoms): 166 to 1,417 s each on 16 vCPUs (AMD EPYC, Intel Xeon).", "HSE06 single point, 3 runs (168 atoms): 482 to 1,076 s each on 16 vCPUs (AMD EPYC, Intel Xeon)."]}